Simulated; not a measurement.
{"material": "amorphous Si₈₇Ge₁₃ oxide", "family": "silicate glasses and oxynitrides", "design": {"base": "Si", "second": "Ge", "second_percent": 13, "third": null, "third_percent": 0, "fourth": null, "fourth_percent": 0, "nitrogen": 0}, "nominal_atomic_percent": {"Ge": 4.33, "O": 66.67, "Si": 29.0}, "method": "One cell of this glass, which learned potentials quenched from the melt and DFT then relaxed. One cell's values scatter about the glass's. Springs kept the hot anions from pairing. So fast a quench leaves more disorder than a real glass has, and the composition may really crystallise or unmix. VASP then calculated the cells in r²SCAN+rVV10 at one k-point, without spin. A cell counts as relaxed if no force is over 0.15 eV/Å. A learned potential proposes how the ions follow a strain or a field, and directions in which it slides are pinned. That can leave one cell's modulus a fifth too high. The moduli are Voigt's averages, an upper bound. Neighbours are counted within 1.32 times the cation's usual distance to its three nearest anions, and their means are over the cations. The mean bond length averages each kind of bond's median. The formation energy is from the elements' crystals and molecules, whose runs had their own cutoff and k-meshes, with no correction. The electrons' responses are plain r²SCAN's. The spectrum is of independent electrons on a finer mesh, with the empty bands raised by HSE06's shift. Tauc's line is fitted where α is 30,000 to 100,000 per cm, and no gap is given where it ends well below the cells' lowest transitions. The index is at 633 nm, from ε∞ in a finite field, with that spectrum's dispersion.", "check_against_measurements": {"summary": "Against measurements on dense films and bulk glasses of oxides and oxynitrides, this method's mean error, and its root-mean-square error in a change, were: density 1% low and 5% (45 cases); Young's modulus 18% low and 21% (29 cases); index 1% high and 3% (34 cases); dielectric constant κ 3% low and 37% (76 cases); Tauc gap 13% low and 23% (31 cases, and 1 with no value). Over amorphous materials of all sorts, they were 1% high and 2% for 50 bond lengths, and 1% high and 13% for 53 coordination numbers. No formation energy or thermal conductivity was compared.", "properties": {"density": {"bar": "met", "least_change_taken_as_resolved": "12%"}, "Young's modulus": {"bar": "missed, with an error in a change of 21% (23% among films), against a bar of 11% and 64% for predicting no change", "least_change_taken_as_resolved": "26%"}, "refractive index": {"bar": "missed, with an error in a change of 4.1% among films, against a bar of 3.5% and 19% for predicting no change", "least_change_taken_as_resolved": "7%"}, "dielectric constant κ": {"bar": "missed, with an error in a change of 37% (45% among films), against a bar of 15% and 90% for predicting no change", "least_change_taken_as_resolved": "57%"}, "Tauc gap": {"bar": "missed, with an error in a change of 23%, against a bar of 9% and 39% for predicting no change", "least_change_taken_as_resolved": "26%"}, "mean bond length": {"bar": "missed, with an error in a change of 2.7% among films, against a bar of 2% and 22% for predicting no change", "least_change_taken_as_resolved": "4%"}, "mean coordination number": {"bar": "missed, with an error in a change of 13% (15% among films), against a bar of 10% and 69% for predicting no change", "least_change_taken_as_resolved": "17%"}}}, "atoms_in_the_cell": {"Ge": 5, "O": 68, "Si": 29}, "density_g_per_cm3": 2.621, "youngs_modulus_gpa": 63.364, "mean_coordination": 4.0, "mean_bond_length_angstrom": 1.639, "formation_energy_ev_per_atom": -2.774, "static_dielectric_constant": 4.402, "refractive_index": 1.521, "tauc_gap_ev": 6.736, "bulk_modulus_gpa": 33.744, "shear_modulus_gpa": 26.69, "electronic_dielectric_constant": 2.287, "hse06_gap_between_levels_at_gamma_ev": 5.34, "failures": [], "structure_from_the_learned_potential": {"cubic_cell_side_angstrom": 11.286, "positions_angstrom": {"Ge": [[7.66, 9.607, 7.124], [3.915, 9.509, 8.971], [11.07, 10.761, 0.916], [5.776, 0.697, 3.87], [3.504, 2.595, 2.919]], "O": [[9.692, 2.91, 0.653], [6.261, 5.81, 1.218], [0.385, 7.796, 2.777], [10.097, 9.451, 1.571], [5.55, 2.213, 8.765], [9.777, 1.944, 9.473], [2.997, 1.07, 2.201], [2.361, 6.397, 1.756], [4.382, 10.971, 9.537], [8.925, 2.313, 3.133], [4.243, 6.221, 5.874], [9.155, 9.067, 6.41], [2.33, 3.146, 4.084], [1.277, 4.89, 5.757], [7.341, 0.552, 4.593], [8.178, 0.78, 1.064], [6.209, 9.389, 6.168], [2.307, 6.946, 4.289], [0.777, 2.25, 10.645], [6.184, 2.005, 6.327], [8.898, 4.52, 4.468], [6.072, 8.35, 2.013], [11.103, 10.279, 3.815], [11.022, 5.392, 7.731], [4.845, 8.177, 8.344], [10.619, 10.92, 10.551], [6.271, 6.699, 10.096], [8.322, 6.703, 5.763], [3.613, 10.186, 6.92], [9.405, 8.288, 3.937], [2.282, 10.149, 3.596], [1.699, 4.118, 9.072], [10.918, 7.067, 5.699], [10.207, 11.04, 8.049], [7.351, 6.416, 3.403], [4.735, 6.524, 3.297], [4.016, 5.761, 11.199], [3.553, 2.614, 10.444], [7.432, 8.489, 8.463], [4.637, 11.184, 4.914], [6.46, 4.864, 5.367], [7.771, 0.074, 7.18], [10.567, 4.417, 10.092], [3.951, 9.898, 1.537], [6.234, 6.142, 7.608], [1.551, 11.256, 7.988], [10.708, 0.892, 1.854], [5.838, 4.039, 10.579], [8.831, 2.221, 5.822], [6.387, 10.181, 0.193], [4.667, 4.002, 7.083], [0.667, 5.136, 3.269], [0.223, 8.877, 8.509], [1.866, 0.51, 5.444], [8.073, 0.035, 9.858], [1.711, 7.039, 7.36], [0.615, 9.763, 6.107], [0.83, 6.584, 9.781], [6.006, 1.487, 11.153], [4.196, 8.606, 4.821], [3.59, 1.617, 7.086], [1.854, 4.287, 0.34], [1.484, 10.464, 1.065], [6.06, 10.996, 2.514], [5.104, 2.275, 3.573], [3.817, 4.012, 1.938], [2.558, 8.565, 9.5], [11.038, 3.025, 4.591]], "Si": [[2.685, 10.742, 2.117], [1.143, 10.503, 4.726], [1.361, 7.761, 8.798], [2.055, 3.236, 10.407], [5.401, 5.311, 6.507], [5.576, 9.814, 1.549], [9.634, 0.331, 9.468], [5.194, 2.573, 10.279], [5.62, 5.566, 11.051], [9.328, 1.724, 1.694], [7.574, 1.22, 6.049], [2.669, 0.334, 6.862], [4.973, 2.439, 7.302], [3.028, 5.132, 1.031], [9.423, 3.0, 4.511], [0.4, 5.128, 9.183], [9.48, 7.783, 5.478], [6.221, 7.391, 8.635], [0.284, 10.24, 7.653], [10.561, 8.94, 3.032], [0.615, 6.116, 6.57], [3.885, 7.055, 4.56], [7.743, 5.6, 4.731], [4.73, 9.797, 5.721], [1.013, 4.026, 4.415], [7.136, 0.309, 11.176], [10.532, 2.875, 10.561], [1.381, 6.575, 3.013], [6.105, 6.802, 2.47]]}}, "structure_relaxed_by_dft": {"cubic_cell_side_angstrom": 11.28, "positions_angstrom": {"Ge": [[7.659, 9.601, 7.128], [3.921, 9.538, 8.95], [11.062, 10.761, 0.911], [5.781, 0.699, 3.873], [3.506, 2.594, 2.915]], "O": [[9.688, 2.906, 0.654], [6.254, 5.799, 1.227], [0.368, 7.8, 2.782], [10.08, 9.457, 1.567], [5.563, 2.206, 8.759], [9.759, 1.947, 9.462], [2.998, 1.064, 2.204], [2.342, 6.397, 1.743], [4.4, 10.992, 9.537], [8.912, 2.312, 3.135], [4.233, 6.21, 5.867], [9.159, 9.067, 6.415], [2.335, 3.149, 4.082], [1.277, 4.891, 5.751], [7.346, 0.533, 4.596], [8.186, 0.766, 1.064], [6.212, 9.375, 6.163], [2.295, 6.944, 4.279], [0.772, 2.239, 10.632], [6.174, 1.992, 6.311], [8.906, 4.524, 4.472], [6.072, 8.344, 2.025], [11.09, 10.284, 3.814], [11.026, 5.404, 7.728], [4.848, 8.188, 8.347], [10.614, 10.924, 10.538], [6.258, 6.698, 10.097], [8.316, 6.702, 5.772], [3.616, 10.178, 6.927], [9.384, 8.294, 3.94], [2.279, 10.133, 3.587], [1.709, 4.115, 9.066], [10.916, 7.069, 5.686], [10.198, 11.036, 8.035], [7.344, 6.417, 3.418], [4.723, 6.52, 3.292], [4.011, 5.759, 11.193], [3.555, 2.603, 10.436], [7.436, 8.481, 8.465], [4.636, 11.181, 4.92], [6.461, 4.858, 5.375], [7.763, 0.075, 7.187], [10.572, 4.412, 10.082], [3.949, 9.883, 1.528], [6.217, 6.144, 7.608], [1.546, 11.249, 7.985], [10.713, 0.898, 1.859], [5.835, 4.033, 10.573], [8.829, 2.222, 5.825], [6.389, 10.166, 0.194], [4.662, 3.995, 7.086], [0.659, 5.132, 3.264], [0.212, 8.867, 8.503], [1.865, 0.509, 5.436], [8.064, 0.031, 9.848], [1.721, 7.05, 7.347], [0.624, 9.75, 6.103], [0.855, 6.582, 9.775], [6.009, 1.484, 11.159], [4.189, 8.6, 4.825], [3.591, 1.611, 7.091], [1.851, 4.271, 0.341], [1.484, 10.461, 1.055], [6.049, 10.992, 2.512], [5.109, 2.28, 3.569], [3.817, 4.015, 1.935], [2.556, 8.596, 9.477], [11.036, 3.014, 4.586]], "Si": [[2.687, 10.73, 2.108], [1.144, 10.492, 4.718], [1.37, 7.767, 8.79], [2.056, 3.221, 10.399], [5.393, 5.305, 6.508], [5.574, 9.803, 1.549], [9.622, 0.331, 9.454], [5.197, 2.562, 10.274], [5.618, 5.558, 11.049], [9.324, 1.722, 1.699], [7.574, 1.216, 6.047], [2.665, 0.334, 6.858], [4.976, 2.432, 7.3], [3.019, 5.13, 1.027], [9.42, 2.998, 4.511], [0.411, 5.129, 9.178], [9.474, 7.782, 5.478], [6.218, 7.39, 8.638], [0.28, 10.232, 7.647], [10.537, 8.945, 3.03], [0.622, 6.123, 6.561], [3.872, 7.051, 4.557], [7.744, 5.595, 4.74], [4.73, 9.79, 5.721], [1.011, 4.023, 4.411], [7.135, 0.302, 11.173], [10.522, 2.871, 10.551], [1.364, 6.577, 3.005], [6.101, 6.795, 2.476]]}}, "run_times": ["melt and quench on the learned potential PET-MAD-S 1.6 (with VASP's single points, to correct its pressure), 6 runs (99 to 102 atoms): 5,363 to 8,078 s each on 4 vCPUs (AMD EPYC).", "r²SCAN+rVV10 relaxation in VASP, 6 runs (99 to 102 atoms): 423 to 1,397 s each on 16 vCPUs (AMD EPYC, Intel Xeon).", "r²SCAN response to a field in VASP, 4 runs (99 to 102 atoms): 968 to 1,791 s each on 16 vCPUs (AMD EPYC, Intel Xeon).", "r²SCAN+rVV10 force constants in VASP, 4 runs (99 to 102 atoms): 893 to 1,333 s each on 16 vCPUs (AMD EPYC).", "r²SCAN+rVV10 elastic constants in VASP, 6 runs (99 to 102 atoms): 1,901 to 2,246 s each on 16 vCPUs (AMD EPYC, Intel Xeon).", "HSE06 levels in VASP, 4 runs (99 to 102 atoms): 153 to 191 s each on 16 vCPUs (AMD EPYC, Intel Xeon).", "r²SCAN optical spectrum in VASP, 4 runs (99 to 102 atoms): 364 to 609 s each on 16 vCPUs (AMD EPYC, Intel Xeon).", "r²SCAN response to a field in VASP (again, by damped steps, as the Born charges had missed their sum rule), 3 runs (99 to 102 atoms): 1,097 to 2,611 s each on 16 vCPUs (AMD EPYC, Intel Xeon)."]}